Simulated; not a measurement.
{"formula": "KLiZnSe2", "space_group": "I-4m2", "property": "spin–orbit splittings at the band edges", "method": {"name": "r²SCAN with spin–orbit coupling", "program": "dft", "known_error": "In our tests on 11 semiconductors with no atom heavier than tellurium, r²SCAN's split-off energies were typically 5% under the measured ones (in Carrier and Wei, arXiv:cond-mat/0403409), while its gaps are usually too narrow, and its spin splittings have had only one test against measurement (Sakano et al., arXiv:1205.3005)."}, "notes": ["The bands, and so the gap, were made self-consistent with spin–orbit coupling, with no atom moved.", "Coordinates of k are in the reciprocal axes of the conventional cell.", "The remaining notes are on the crystal's structure and ground state.", "The gap in r²SCAN is typically 20 to 30% too narrow, by our tests."], "structure": {"cell": {"a": 4.102, "c": 13.799}, "sites": [["K", "2a", 0, 0, 0], ["Li", "2c", 0, 0.5, 0.25], ["Zn", "2d", 0, 0.5, 0.75], ["Se", "4e", 0, 0, 0.355]], "relaxed_in": "r²SCAN", "starting_structure": "a calculated one, made by putting other elements into a structure from the Materials Project or the Crystallography Open Database and relaxing it with the learned potential PET-OMat"}, "values": {"r²SCAN_gap_without_the_coupling_eV": 2.43, "r²SCAN_gap_with_the_coupling_eV": 2.35, "valence_top_at": "zone-boundary point k = (0, 0, 1)", "conduction_bottom_at": "Γ", "valence_spin_splitting_meV": 0, "valence_spin_splitting_coefficient_α_eV_Å": "under 0.05", "conduction_spin_splitting_meV": 0, "conduction_spin_splitting_coefficient_α_eV_Å": 0.06}, "ground_state": {"method": "r²SCAN", "program": "dft", "energy_above_hull_meV_per_atom": 0, "magnetic_order": "none"}, "notes_on_the_results": {"notes": ["Without the coupling, neither edge is a threefold level that lies clear of the other bands, so no split-off energy is given.", "Spins at the valence edge: the band's two branches lie within 1 meV of each other. Near the zone-boundary point k = (0, 0, 1) they have no splitting that is linear in k, or one with a coefficient under 0.05 eV Å. The fit gives about 0.045, which is too small to be resolved here.", "Spins at the conduction edge: the band's two branches lie within 1 meV of each other. Near Γ they part by 2αk, with a linear coefficient α of 0.06 eV Å across [0 0 1] and next to nothing along it. The spins turn the opposite way to k as k goes round the point, in Dresselhaus's pattern. Their component along any one axis makes up at most 50% of their squared length, with each direction of k weighted by its splitting squared. Rashba's pattern makes up 0% of the spins' squared length, with the same weights."]}, "run_times": {"this_property": ["r²SCAN+SOC single point with band energies (5 atoms, 72 k-points, with a search for the band edges over many further k-points): 8 s on 16 vCPUs (Intel Xeon)."]}}